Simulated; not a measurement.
{"formula": "Zr2CS", "space_group": "P6_3/mmc", "property": "core-level shift in X-ray photoemission", "of": {"line": "C 1s", "reference": "graphite, in space group 194"}, "method": {"name": "r²SCAN without spin–orbit coupling, with a core electron lifted to the Fermi level on one atom in a supercell of 72 atoms, and the valence electrons relaxed (ΔSCF). Our own script subtracts the reference crystal's result", "program": "VASP 6.6.1", "known_error": "In our tests on 43 lines of metals it missed the measured shifts by 0.3 eV on average, and Pd's and Pt's in intermetallics were about 0.6 too high."}, "notes": ["A positive shift is a higher binding energy than the reference's. The initial-state part is from the level's depth in the ground state, and the screening part is positive where the hole is screened less well than in the reference. Satellites, vibrations and surfaces are left out.", "The level's depth is from the crystal's own cell, and the screening part from two runs of the supercell with the same settings, with the hole and without. There the hole's atom is a species of its own, and the others may have softer PAW files.", "The reference was calculated at its measured structure."], "structure": {"cell": {"a": 3.427, "c": 12.2}, "sites": [["Zr", "4f", "1/3", "2/3", 0.6003], ["C", "2a", 0, 0, 0], ["S", "2c", "1/3", "2/3", 0.25]], "relaxed_in": "r²SCAN", "starting_structure": "a measured one from the Crystallography Open Database"}, "values": {"binding_energy_from_the_fermi_level_eV": 282.44, "binding_energy_shift_eV": -1.96, "initial_state_part_eV": -0.71, "screening_part_eV": -1.25, "counted_from": "the Fermi level", "reference_counted_from": "the Fermi level"}, "ground_state": {"method": "r²SCAN", "program": "our DFT code", "energy_above_hull_meV_per_atom": 0, "magnetic_order": "none"}, "run_times": {"this_property": ["VASP, r²SCAN ground state with its core levels, 2 runs: 23 s (4 atoms, 7,290 k-points) and 91 s (8 atoms, 900 k-points) on 16 vCPUs (AMD EPYC).", "VASP, r²SCAN ΔSCF core-level binding energy from a ground state and a core-hole run, 2 runs: 6.3 min (96 atoms, 48 k-points) and 12 min (72 atoms, 3×3×3 k-mesh) on 16 vCPUs (AMD EPYC).", "Together these used 5.4 vCPU-hours.", "Its runs, timed or not, include those on its reference."]}}